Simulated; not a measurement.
{"formula": "GaAlSb2", "space_group": "P-4m2", "property": "point defect", "of": {"defect": "Mg on Ga's site"}, "method": {"name": "HSE06 supercell at one k-point, with the atoms relaxed from where r²SCAN+rVV10 left them after a search in PBEsol, and corrected for its size, with r²SCAN+rVV10's changes of energy in a larger supercell of 96 atoms", "program": "VASP 6.6.1, with our DFT code for the band gap and the permittivities, and pydefect 0.10.1 for the correction", "known_error": "Only two deep acceptors' levels were checked, which were 0.06 and 0.13 eV deeper than measured; those tests had no larger supercell and no relaxation in the hybrid."}, "notes": ["Charges from +1 to −1 were calculated, in a supercell of 48 atoms whose images lie 11.5 Å apart. There, at one mean-value k-point, away from Γ, VASP relaxed seven defect structures with PBEsol, and then, with r²SCAN+rVV10, the best at each charge that the defect held. A relaxation stops, often at its first step in the second functional, once it is predicted to gain under 4 meV more in the first or 8 meV in the second, and that gain is counted. One that runs out of steps may have up to 50 meV left. The size correction (after Kumagai and Oba) uses a static permittivity of 13.6.", "Only the nearest neighbours are listed, so longer bonds may be left out.", "A shallow level's depth isn't the hybrid's own, since the model takes its mass and permittivity from the study in r²SCAN.", "The remaining notes are on the crystal's structure and ground state.", "Without spin–orbit coupling, a narrow gap in r²SCAN+rVV10 of a compound of Sb, Te, Hg or Tl can be too wide as well as too narrow.", "With spin–orbit coupling a gap in r²SCAN+rVV10 is usually too narrow, so it needn't be nearer the real one than the gap without."], "caution": "Some of these results are doubtful; see the notes after them.", "values": {"host_band_gap_eV": 1.1, "stable_charges": [0, -1], "transition_levels": [{"charges": "0/-1", "above_valence_band_eV": 0.02, "below_conduction_band_eV": 1.08, "kind": "shallow acceptor"}]}, "structure": {"cell": {"a": 4.338, "c": 6.129}, "sites": [["Ga", "1a", 0, 0, 0], ["Al", "1c", 0.5, 0.5, 0.5], ["Sb", "2g", 0, 0.5, 0.2487]], "relaxed_in": "r²SCAN+rVV10", "starting_structure": "an ordered model of a disordered alloy, made by putting other elements into a structure from the Materials Project or the Crystallography Open Database and relaxing it with the learned potential PET-OMat"}, "ground_state": {"method": "r²SCAN+rVV10", "program": "our DFT code", "energy_above_hull_meV_per_atom": 4, "magnetic_order": "none"}, "notes_on_the_results": {"notes": ["VASP then relaxed the perfect cell and two of the defect's structures in HSE06, on the same lattice but without dispersion forces. The perfect cell's atoms moved by up to 0.01 Å, which gained 0.00 eV, and the defect's structures were given the same moves beforehand. The valence-band top is the perfect cell's highest level, moved by r²SCAN's step from its k-point to the true top, and the gap of 1.1 eV is HSE06's by our DFT code. These values leave out spin–orbit coupling, which narrows the ground state's gap by 0.21 eV.", "With r²SCAN+rVV10, VASP also relaxed the states that are stable or nearly so in a larger supercell, of 96 atoms whose images lie 15.0 Å apart, and corrected them likewise. That changed their energies by −0.01 eV at −1. HSE06 wasn't run in that cell, and its energies at those charges are given the same changes.", "As the Fermi level rises through the gap, the defect's charge goes from 0 to −1. (0/−1) is shallow: no deeper state of its hole was found, and a hydrogen-like model with a calculated band mass of 0.3 free-electron masses binds it by roughly 0.022 eV. No positive state was found to be stable in the gap.", "Counting from the valence-band top, the study from r²SCAN+rVV10's energies, in the same gap, has (0/−1) shallow, about 0.022 eV from the valence-band top by a hydrogen-like model.", "At a charge of −1, it has 4 Sb at 2.74 Å, where Ga had 4 Sb at 2.65 Å.", "In HSE06 some of the charge is in a band at a charge of 0, so that state is left out.", "The defect's own relaxation in HSE06 gained 0.00 eV at −1.", "These further numbers aren't settled. A state at a charge of 0 isn't counted, since some of the charge is in a band. If it is counted, then by HSE06's own states, at 0 and −1, (0/−1) lies 0.14 eV above the valence-band top. The energy of so spread a hole depends on the cell. At its one k-point, the perfect crystal's highest filled level lies 0.16 eV below the valence-band top, and the hole gains up to 0.09 eV by exchange with itself.", "Another form of this crystal is 1 meV per atom lower, so this one may be unstable to a distortion that this supercell can't hold."]}, "run_times": {"this_property": ["Our DFT code, r²SCAN single point, 2 runs (4 atoms): 5 s (72 k-points) and 13 s (360 k-points) on 4 vCPUs.", "Our DFT code, r²SCAN single point with band energies, 5 runs (4 atoms, 245 k-points): from 7 s (bands at 7 k-points) to 17 s (bands at 100 k-points) on 4 vCPUs, summing to 53 s.", "Our DFT code, HSE06 single point with band energies (4 atoms, 108 k-points, bands at 2 k-points): 31 s on 16 vCPUs (Intel Xeon).", "Our DFT code, r²SCAN DFPT Γ-point phonons, permittivity and Born charges with their ground state (4 atoms, 245 k-points, 1,568-point k-mesh for the density and further k-points of its own for the field's response): 66 s on 16 vCPUs (Intel Xeon).", "pydefect, finite-size charge corrections, 8 runs: 2 to 3 s each on 4 vCPUs, summing to 17 s.", "Its runs, timed or not, include those on the perfect crystal, and the semilocal search for the defect's structures."]}}